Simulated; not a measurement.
{"formula": "Ge", "space_group": "Fd-3m", "property": "a dopant's or impurity's charge states, levels and formation energy", "of": {"defect": "interstitial Pt"}, "series": ["Guests between the atoms in Ge (Fd-3m)", "Pt between the atoms in different crystals"], "results": {"r²SCAN": {"method": {"name": "r²SCAN supercell at one k-point, searched from several starting structures in PBEsol, corrected for its size, and set against HSE06's band edges, with the energies of the states that are stable or nearly so from a larger supercell of 128 atoms at four k-points", "program": "VASP 6.6.1 for the supercells and the alignment of the band edges, and our DFT code for the host's permittivities, gap in HSE06 and competing phases, with our own scripts for the search, the relaxations and the size correction", "known_error": "As it's run here, against 10 measured levels of interstitials (all in Si or Ge), this method was 0.08 eV off on average, or 7% of the gap (18% at worst), where guessing mid-gap is 27% off. Any that it didn't find in the gap (2) count as at its edge. That passed our mark. As it's run here, against 33 measured levels of 4d and 5d metals on a site (21 in Si or Ge), this method was 0.18 eV off on average, or 14% of the gap (35% at worst), and mostly too high, where guessing mid-gap is 26% off. Any that it didn't find in the gap (5) count as at its edge. That passed our mark. For impurities of all sorts it missed our pass mark in Ge, since it lacked over a fifth of the levels and it often mistook the change from one guest to another: 29 levels were 24% of the gap off on average, and mostly too high. The tests of the method as it's run here weren't blind: the calculation, and our rules for which values count, were refined after results on those cases had been seen, though nothing was fitted to them. Formation energies were checked only for 8 interstitial 3d metals in Si, and were 0.43 eV (16%) from measured ones on average, and mostly too low.", "formation_energies": "They are VASP's, all lowered by 0.03 eV, which is our DFT code's difference from it on single points at a charge of 0, each with its own elements. That is because VASP's PAW files here are lighter."}, "values": {"host_band_gap_in_HSE06_eV": 0.76, "stable_charges": [0], "further_charges_may_be_stable": true, "transition_levels": [], "formation_energy_with_fermi_level_at_valence_band_top_eV": {"+2": 2.91, "+1": 2.8, "0": 2.72}, "formation_energy_with_fermi_level_in_mid_gap_eV": 2.72, "growth_for_these_energies": {"favours_the_defect": "most", "chemical_potentials_from_elements_at_0_K_eV": {"Pt": -1.02}, "in_equilibrium_with": ["solid Pt₂Ge₃ from the Materials Project"]}}, "bader_charges": {"method": "Bader's partition of r²SCAN's density in our DFT code, on VASP's structures and spins, in units of e. They are usually much smaller than formal charges.", "by_the_cell's_charge": {"0": {"guest": -0.72, "nearest_neighbours": [{"element": "Ge", "count": 6, "mean_charge": 0.05, "in_the_perfect_crystal": 0.0}]}}}, "second_code": {"method": "Our DFT code repeated the stable states in r²SCAN as single points on VASP's structures and spins, with its own PAW files and its own energies of the elements. It then searched each for a lower electronic state, with the spin free and the atoms held. The structures, the band edges, any change in a larger supercell and any hydrogen-like estimate are taken from the first calculation, so those aren't checked.", "formation_energy_from_the_elements_in_mid_gap": {"VASP_eV": 1.73, "dft_eV": 1.7, "difference_as_percent": -1.4}, "search_by_charge": {"0": "It found no state more than 0.05 eV lower."}}}, "HSE06": {"method": {"name": "HSE06 supercell at one k-point, with the atoms relaxed from where r²SCAN left them after a search in PBEsol, and corrected for its size, with r²SCAN's changes of energy in a larger supercell of 128 atoms at four k-points", "program": "Our DFT code, after the semilocal runs in VASP 6.6.1, with our own scripts for the search, the relaxations and the size correction", "known_error": "As it's run here, against 9 measured levels of interstitials (all in Si or Ge), this method was 0.13 eV off on average, or 12% of the gap (28% at worst), where guessing mid-gap is 26% off. Any that it didn't find in the gap (2) count as at its edge. That missed our pass mark, since it lacked over a fifth of the levels. It gave no value for 1 more. As it's run here, against 33 measured levels of 4d and 5d metals on a site (21 in Si or Ge), this method was 0.12 eV off on average, or 10% of the gap (32% at worst), and mostly too high, where guessing mid-gap is 26% off. Any that it didn't find in the gap (6) count as at its edge. That passed our mark. For impurities of all sorts it missed our pass mark in Ge, since it lacked over a fifth of the levels and it often mistook the change from one guest to another: 30 levels were 24% of the gap off on average, and mostly too high. The tests of the method as it's run here weren't blind: the calculation, and our rules for which values count, were refined after results on those cases had been seen, though nothing was fitted to them."}, "values": {"host_band_gap_eV": 0.76, "stable_charges": [0], "further_charges_may_be_stable": true, "transition_levels": []}}, "DD-RSH-CAM": {"method": {"name": "DD-RSH-CAM supercell at one k-point, with the atoms relaxed from where r²SCAN left them after a search in PBEsol, and corrected for its size, with r²SCAN's changes of energy in a larger supercell of 128 atoms at four k-points", "program": "Our DFT code, after the semilocal runs in VASP 6.6.1, with our own scripts for the search, the relaxations and the size correction", "known_error": "As it's run here, against 9 measured levels of interstitials (all in Si or Ge), this method was 0.23 eV off on average, or 20% of the gap (54% at worst), and mostly too high, where guessing mid-gap is 26% off. Any that it didn't find in the gap (2) count as at its edge. That missed our pass mark, since it lacked over a fifth of the levels. It gave no value for 1 more. As it's run here, against 31 measured levels of 4d and 5d metals on a site (21 in Si or Ge), this method was 0.17 eV off on average, or 13% of the gap (32% at worst), and mostly too high, where guessing mid-gap is 25% off. Any that it didn't find in the gap (6) count as at its edge. That passed our mark. It gave no value for 2 more. For impurities of all sorts it missed our pass mark in Ge, since it lacked over a fifth of the levels and it often mistook the change from one guest to another: 30 levels were 23% of the gap off on average, and mostly too high. The tests of the method as it's run here weren't blind: the calculation, and our rules for which values count, were refined after results on those cases had been seen, though nothing was fitted to them."}, "values": {"host_band_gap_eV": 0.71, "stable_charges": [0], "further_charges_may_be_stable": true, "transition_levels": []}}}, "agreement": "The functionals r²SCAN, HSE06 and DD-RSH-CAM agree that this defect stays neutral, with no donor or acceptor level. Further charges may be stable in each. These results aren't independent: the hybrids start from r²SCAN's structures and spins, or from each other's, and try no other charge, and r²SCAN takes HSE06's band edges.", "formation_energy_from_the_elements_in_mid_gap": {"about": "The guest comes from its element at 0 K, and any atom that it replaces returns to its own, so no compound limits their chemical potentials. The Fermi level is in the middle of HSE06's gap, and each method has its own lowest charge there. The elements have r²SCAN's structures and magnetic orders in each method, but for weak moments and moves worth under 0.05 eV, and any change that r²SCAN found in a larger supercell is added in each. Unless it's noted otherwise, the r²SCAN and rev-vdW-DF2 values are VASP's, shifted by our DFT code's difference from it on single points in r²SCAN. The HSE06 value comes from the same code and supercells as its levels, with no dispersion forces. The rev-vdW-DF2 value comes from single points in VASP on r²SCAN's structures and spins, at each charge within 0.5 eV of the lowest in r²SCAN. HSE06's and rev-vdW-DF2's formation energies haven't been checked against measurements. HSE06's value rests on elemental Pt, and a hybrid is poorly suited to a metal with partly filled d bands.", "r²SCAN": {"program": "VASP, shifted towards our DFT code", "charge": 0, "energy_eV": 1.7}, "HSE06": {"program": "our DFT code", "charge": 0, "energy_eV": 1.46, "by_charge_with_fermi_level_at_valence_band_top_eV": {"0": 1.46}}, "rev-vdW-DF2": {"program": "VASP, shifted towards our DFT code", "charge": 0, "energy_eV": 1.82}, "agreement": {"on_the_sign": "they agree", "spread_eV": 0.36, "spread_as_percent_of_the_mean_size": 22}}, "explaining_quantities": {"about": "These are for the first supercell, and the charges that came out stable, except those whose energy is only an estimate. Each functional relaxes from the last one's structure, and stops once it's predicted to gain under 8 meV more (16 in r²SCAN, after its first step), so distances may be a few hundredths of an Å off its own minimum, or still the last one's. One k-point can split bonds that should be equal, by as much as 6% for a soft centre in a narrow gap, and so a splitting of that size doesn't show a real distortion. A guest's move off its site may be false too. Orbitals are Kohn–Sham ones at the supercell's one k-point, which misses the band edges, and count from that functional's own valence-band top with no correction for the cell's charge, so they aren't transition levels. The nearest atoms needn't all be bonded.", "host_band_edges_on_r²SCAN's_structure_with_the_mean_potentials_aligned": {"r²SCAN": {"valence_band_top_eV": 0.0, "conduction_band_bottom_eV": 0.39}, "HSE06": {"valence_band_top_eV": -0.14, "conduction_band_bottom_eV": 0.62}}, "host_static_permittivity_in_r²SCAN_principal_values": [17.6, 17.6, 17.6], "r²SCAN": {"moments_and_shares": "within VASP's atomic spheres", "by_charge": {"0": {"nearest_atoms_Å": {"Ge": [2.45, 2.49, 2.49, 2.5, 2.51, 2.53]}, "largest_move_of_a_host_atom_Å": 0.17, "the_cell's_moment_μB": 0, "highest_filled_orbital": {"eV": -0.12, "percent_on_the_guest": 7}, "lowest_empty_orbital": {"eV": 1.09, "percent_on_the_guest": 2}}}}, "HSE06": {"moments_and_shares": "Hirshfeld's and Voronoi's, in our DFT code", "by_charge": {"0": {"no_atom_moved_in_this_functional": true, "nearest_atoms_Å": {"Ge": [2.45, 2.49, 2.49, 2.5, 2.51, 2.53]}, "largest_move_of_a_host_atom_Å": 0.17, "the_cell's_moment_μB": 0, "highest_filled_orbital": {"eV": -0.18, "percent_on_the_guest": 5}, "lowest_empty_orbital": {"eV": 1.4, "percent_on_the_guest": 4}}}}, "DD-RSH-CAM": {"moments_and_shares": "Hirshfeld's and Voronoi's, in our DFT code", "by_charge": {"0": {"no_atom_moved_in_this_functional": true, "nearest_atoms_Å": {"Ge": [2.45, 2.49, 2.49, 2.5, 2.51, 2.53]}, "largest_move_of_a_host_atom_Å": 0.17, "the_cell's_moment_μB": 0, "highest_filled_orbital": {"eV": -0.17, "percent_on_the_guest": 4}, "lowest_empty_orbital": {"eV": 1.24, "percent_on_the_guest": 3}}}}}, "structure": {"host": {"relaxed_in": "r²SCAN", "relaxed_by": "our DFT code", "origin_choice": 2, "cell": {"a": 5.676}, "sites": [["Ge", "8a", 0.125, 0.125, 0.125]], "starting_structure": "a measured one from the Crystallography Open Database"}, "defect_in_r²SCAN": {"supercell_vectors_Å": [[8.515, -8.515, 0.0], [8.515, 0.0, 8.515], [0.0, -8.515, 8.515]], "the_16_nearest_atoms_from_the_guest_by_charge_Å": {"0": [["Ge", 0.72, -0.73, -2.23], ["Ge", 2.24, 0.82, -0.73], ["Ge", -0.83, -2.24, -0.7], ["Ge", -0.8, 0.77, 2.23], ["Ge", 0.74, 2.28, 0.74], ["Ge", -2.29, -0.76, 0.76], ["Ge", 2.03, -2.04, 2.07], ["Ge", -2.11, 2.08, -2.06], ["Ge", 3.55, -0.66, 0.7], ["Ge", 0.64, -0.66, 3.57], ["Ge", -0.72, 0.7, -3.55], ["Ge", 0.64, -3.56, 0.71], ["Ge", -0.72, 3.6, -0.69], ["Ge", -3.62, 0.7, -0.68], ["Ge", 2.15, -2.17, -3.51], ["Ge", 3.53, 2.22, -2.2]]}}}, "notes": {"on all the methods": ["Charges from +4 to 0 were calculated, in a supercell of 54 atoms whose images lie 12.0 Å apart. There, at one mean-value k-point, away from Γ, VASP relaxed 47 defect structures with PBEsol, and then, with r²SCAN, the best at each charge that the defect held. A relaxation stops, often at its first step in the second functional, once it is predicted to gain under 4 meV more in the first or 8 meV in the second (16 after its first step), and that gain is counted. One that runs out of steps may have up to 50 meV left. The size correction (after Kumagai and Oba) uses a static permittivity of 17.6. Across a direct gap of only 0.35 eV that permittivity may be too large, and so the correction too small. Of the structures in PBEsol, 36 began from random places, at charges of +2, +1 and 0, and one of these came to no usable end. Where PBEsol left other forms near the best there, the lowest few were relaxed in r²SCAN too. That stage found no clearly lower state that is counted.", "At a charge of 0, it has 6 Ge at 2.45 to 2.53 Å.", "Only its likeliest places and some random ones were calculated, so a lower one may have been missed.", "A guest that takes a host atom's site, and leaves that atom between the others, can count as this defect too, but the search often misses such forms. The values aren't compared with those of the two as separate defects, which may cost less.", "Only the nearest neighbours are listed, so longer bonds may be left out.", "Every value leaves out spin–orbit coupling, which in r²SCAN narrows the host's gap by 0.09 eV (26%). It is strong in the 5d shell of Pt, so any level or spin that involves that shell is less sure.", "The host was relaxed with its symmetry kept. On a coarser k-mesh that both codes took, VASP's gap with the supercell's PAW files differs from our DFT code's in HSE06 by −0.033 eV (−4.3%), and in DD-RSH-CAM by −0.028 eV (−4.0%).", "DD-RSH-CAM's share of exact exchange comes from the electronic permittivity in r²SCAN, and wasn't made self-consistent. Fitted to the screening in the random-phase approximation on r²SCAN's bands, its inverse range is 1.20 Å⁻¹.", "On r²SCAN's lattice Ge's conduction-band bottom lies at Γ in r²SCAN, and in HSE06 the valleys at Γ and L are level to within 0.01 eV. A shallow donor's estimate takes the mass at Γ, which is much lighter, so it is too shallow.", "The search can still miss a lower structure. In 91 settled defects of a random sample, twelve further random starting structures at each charge that they held lowered the least energy at some Fermi level by over 0.1 eV in 11, in r²SCAN's first supercell. The median of those falls was 0.4 eV (17% of the gap), and the largest 1.9 eV. Counting unstable charges too, 27 of 424 states fell by over 0.1 eV. This record's values include no such further random structures.", "To scale any error here, 0.1 eV is 13% of this crystal's gap in HSE06. The tests and other runs of ours that the methods' notes cite mostly used earlier builds of the programs."], "on r²SCAN": ["Aligned by the mean electrostatic potential, HSE06's valence-band top lies 0.14 eV below r²SCAN's, and its conduction-band bottom 0.23 eV above r²SCAN's, whose gap is 0.39 eV with the supercell's settings. Unless it is said below, a deep level stays put while those edges move, so its depth changes by that edge's shift.", "With r²SCAN, VASP also relaxed the states that are stable or nearly so in a larger supercell, of 128 atoms whose images lie 16.1 Å apart, and corrected them likewise. That changed their energies by +0.17 eV at +2, +0.14 eV at +1 and +0.16 eV at 0. In that cell they and the perfect crystal were last relaxed with four k-points in place of one, which by itself changed their energies by up to 0.11 eV, except that a state with a trapped or a widely spread carrier kept one, and takes that change from a state without it. The results include those changes, while the structures are the first cell's. Any other charge takes the change of the nearest one that was repeated. Counting from the valence-band top, the first cell alone gave no level in the gap. A still larger cell might move the formation energy by up to as much again, either way.", "The defect is neutral at every Fermi level, with no level in the gap. No positive state was found to be stable in the gap (though the crossing (+1/0) lies only 0.08 eV inside the valence band).", "From its element at 0 K, whatever else that would form, it costs 1.02 eV less.", "Where Pt has a partly filled d or f shell, its levels are less sure, since r²SCAN misplaces such a shell. No run was made at a negative charge, since the search stops where PBEsol shows no level of the defect's own for more electrons, so such a state isn't ruled out. At a charge of +1 the defect misses being stable only because an empty level with a wide orbital is taken to move with the valence-band top. If that level is really the defect's own, the defect may turn positive in the gap after all.", "With the Fermi level at the valence-band top, the formation energy is 4.81 eV at a charge of +4 and 3.79 eV at +3. By these runs those charges are never stable, and in a larger cell the defect may not keep them.", "At a charge of +2 and +1, where it isn't stable, the last carriers may be the band's own, which only so small a cell holds near the defect.", "The chemical potentials rest on energies at 0 K in r²SCAN, by our DFT code, of the elements, the host and any competing phases, each relaxed within its symmetry and searched for lower magnetic states in small cells. Those phases were picked from lists of known and predicted crystals by earlier calculations and learned potentials' estimates, so one may have been missed. Unmeasured cells that seem to be only the host with a little of the guest weren't counted."], "on HSE06": ["Our DFT code then relaxed the perfect cell and five of the defect's structures in HSE06, on the same lattice. The perfect cell's atoms hardly moved. The valence-band top is the perfect cell's highest level, moved by HSE06's step from its k-point to the true top, and the gap of 0.8 eV is HSE06's by our DFT code.", "At each structure's end our DFT code searched for a lower electronic state, with the net spin free. The atoms were held in that search, so it can miss a state that is lower only once they have moved. For the states that count it found none more than 0.03 eV lower.", "With r²SCAN, VASP also relaxed the states that are stable or nearly so in a larger supercell, of 128 atoms whose images lie 16.1 Å apart, and corrected them likewise. That changed their energies by +0.17 eV at +2, +0.14 eV at +1 and +0.16 eV at 0. In that cell they and the perfect crystal were last relaxed with four k-points in place of one, which by itself changed their energies by up to 0.11 eV, except that a state with a trapped or a widely spread carrier kept one, and takes that change from a state without it. HSE06 wasn't run in that cell, and its energies at those charges are given the same changes. Any other charge takes the change of the nearest one that was repeated.", "The defect is neutral at every Fermi level, with no level found in the gap. No positive state was found to be stable in the gap (though the crossing (+2/0) lies only 0.01 eV inside the valence band). No negative state was found to be stable in the gap.", "Counting from the valence-band top, the study from r²SCAN's energies, in the same gap, has no level in the gap.", "The defect's own relaxation in HSE06 gained 0.02 eV at +4, 0.01 eV at +3, 0.02 eV at +2, 0.02 eV at +1 and 0.00 eV at 0.", "Where Pt has a partly filled d or f shell, its levels are less sure, since its starting structures and spins come from semilocal functionals, and a hybrid too can misplace such a shell. No run was made at a negative charge, since the search stops where PBEsol shows no level of the defect's own for more electrons, so such a state isn't ruled out."], "on DD-RSH-CAM": ["Our DFT code then relaxed the perfect cell and five of the defect's structures in DD-RSH-CAM, on the same lattice. The perfect cell's atoms hardly moved. The valence-band top is the perfect cell's highest level, moved by DD-RSH-CAM's step from its k-point to the true top, and the gap of 0.7 eV is DD-RSH-CAM's by our DFT code. DD-RSH-CAM's share of exact exchange falls from 100% at short range to 6% at long range, which is the inverse of the crystal's electronic permittivity, and is half way between at 0.4 Å.", "At each structure's end our DFT code searched for a lower electronic state, with the net spin free. The atoms were held in that search, so it can miss a state that is lower only once they have moved. For the states that count it found none more than 0.03 eV lower.", "With r²SCAN, VASP also relaxed the states that are stable or nearly so in a larger supercell, of 128 atoms whose images lie 16.1 Å apart, and corrected them likewise. That changed their energies by +0.17 eV at +2, +0.14 eV at +1 and +0.16 eV at 0. In that cell they and the perfect crystal were last relaxed with four k-points in place of one, which by itself changed their energies by up to 0.11 eV, except that a state with a trapped or a widely spread carrier kept one, and takes that change from a state without it. DD-RSH-CAM wasn't run in that cell, and its energies at those charges are given the same changes. Any other charge takes the change of the nearest one that was repeated.", "The defect is neutral at every Fermi level, with no level found in the gap. No positive state was found to be stable in the gap (though the crossing (+1/0) lies only 0.03 eV inside the valence band). No negative state was found to be stable in the gap.", "Counting from the valence-band top, the study from r²SCAN's energies, in HSE06's gap of 0.8 eV, has no level in the gap.", "The defect's own relaxation in DD-RSH-CAM gained 0.00 eV at +4, 0.00 eV at +3, 0.00 eV at +2, 0.00 eV at +1 and 0.00 eV at 0.", "Where Pt has a partly filled d or f shell, its levels are less sure, since its starting structures and spins come from semilocal functionals, and a hybrid too can misplace such a shell. No run was made at a negative charge, since the search stops where PBEsol shows no level of the defect's own for more electrons, so such a state isn't ruled out."]}, "run_times": ["HSE06 single point, with a search for lower states, in our DFT code (54 atoms): 157 s on 8 vCPUs (AMD EPYC).", "HSE06 relaxation, with a search for lower states, in our DFT code (54 atoms): 9 s on one H200.", "HSE06 band edges of the host in our DFT code (2 atoms): 3 s on 16 vCPUs (AMD EPYC).", "HSE06 relaxation, with a search for lower states, in our DFT code, 5 runs (55 atoms): 264 to 561 s each on 8 vCPUs (AMD EPYC, Intel Xeon).", "DD-RSH-CAM single point, with a search for lower states, in our DFT code (54 atoms): 198 s on 8 vCPUs (AMD EPYC).", "DD-RSH-CAM relaxation, with a search for lower states, in our DFT code (54 atoms): 18 s on one H200.", "DD-RSH-CAM band edges of the host in our DFT code (2 atoms): 4 s on 16 vCPUs (AMD EPYC).", "DD-RSH-CAM relaxation, with a search for lower states, in our DFT code, 5 runs (55 atoms): 332 to 510 s each on 8 vCPUs (AMD EPYC).", "HSE06 single point of a reference in our DFT code (1 atoms): 9 s on 8 vCPUs (AMD EPYC).", "r²SCAN single point, with a search for lower states, in our DFT code, 2 runs (54 to 55 atoms): 47 to 74 s each on 8 vCPUs (AMD EPYC, Intel Xeon).", "r²SCAN single point of a reference in our DFT code (1 atoms): 3 s on 8 vCPUs (AMD EPYC)."]}